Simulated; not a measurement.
{"property": "binding of a point defect to a dislocation", "host": "CdTe", "host_structure": "zinc-blende", "dislocation": "30° Shockley partial", "burgers_vector": "1/6⟨112⟩, 2.68 Å long", "line": "⟨110⟩", "glide_plane": "{111}", "core": "Cd core", "form": "glide set, unreconstructed", "defect": "Na in place of Cd", "series": ["Substitutes for Cd, and its vacancy, at the 30° Shockley partial (Cd core) in CdTe, by defect", "Na in place of Cd at the dislocations of CdTe, by dislocation"], "definition": "The defect's energy in the perfect crystal less that at its best place found at the core, each over the same cell without it, so that a positive value means attraction. The defect is defined by the atoms added and removed, and may take any shape. The main value has the Fermi level at the middle of each method's own gap, and on each side the charge that HSE06 makes stable there, among those found. The cores' own bands keep their filling.", "cell": "A periodic cell of 576 atoms, 18.5 Å long along the line, has two straight dislocations of opposite sign, joined by a ribbon of intrinsic stacking fault. Each lies 22 Å from the nearest other, and the cell was strained to cancel its mean stress, except along the line. The two cores are chemically unlike, and can carry opposite charges, which shifts each one's electrostatic potential. One dislocation takes the defect.", "method": "Plane-wave PAW DFT in our DFT code, at 0 K, with no vibrations or spin–orbit coupling. Every run has a cutoff of 330 eV (the middle of its fade, and below the program's default for many elements), with our DFT code's larger frozen core for Cd and Te, and Gaussian smearing of 0.01 eV. r²SCAN relaxed the structures, at its own lattice. The values in HSE06 and a dielectric-dependent r²SCAN hybrid (13.3% exact exchange, which is 1/ε∞ in r²SCAN) are single points on those. Each supercell's energy follows our DFT code's search for lower electronic states, magnetic ones included. The reference is a perfect supercell of 576 atoms with the same length along the line. Forces are under 0.02 eV/Å, at the k-point (¼, ¼, ¼). Charged cells have Kumagai and Oba's correction, with r²SCAN's static permittivity (a mean of 10.7), and the two cells are aligned by the potential at the atoms farthest from the cores. A charge counts only where our own test finds its carriers bound to the defect, and not spread through the cell or along a core. A carrier that only a hybrid's own relaxation would trap is missed.", "search": "At the core the learned potential PET-MAD made 56 relaxations, from unlike sites and from random leaps. At each charge of the main search another learned potential relaxed 36 starts. DFT relaxed 16 structures: the lowest of those and some sites picked for their strain or bonding, and at other charges its own lowest and some with a bond opened. The perfect crystal was searched likewise, with 4 in DFT.", "known_errors": "This kind of calculation missed its small check against measurements. In Si, r²SCAN binds neutral O 44% and neutral B 90% more strongly than measured, and neutral Au 53% more weakly, though measurements average over sites. A weaker check of sites, mostly against images of nitride alloys, passed with 9 of 10: in eight cases in GaN, AlN and diamond (four from one experiment) r²SCAN puts the solute on the observed side of the core, as its size alone would, and in GaN it picks the dislocation that gathers more Al, but not the one that gathers more Mg. Binding energies in other hosts, and the charge levels, are unchecked. In 15 repeats, a cell with 1.8 times the atoms changed r²SCAN's binding by 0.025 eV (3%) on average, and by up to 0.08 eV (20%) for a charged dopant in GaAs. In 5, a longer line changed it by 0.016 eV (1%) on average. In 29 random cases, two searches from different seeds, one twice as wide and neither with exchanges of atoms, gave main values within 0.05 eV in 25. For a vacancy and an interstitial in SiC they differed by 0.6 and 0.7 eV (19 and 66%). In 6 cases the energy at some charge differed by over 0.1 eV, so the other charges and the levels are less sure. On 67 bindings in 14 semiconductors, r²SCAN in VASP differed by 0.024 eV (2%) on average, and at most by 0.18 eV (43%), for Cu in InP. That leaves out five in which VASP ended in another spin state, and those in which it gave no value. In 58 tests of r²SCAN, PBEsol and RPBE on small cells, these settings gave forces within 0.5% of those at 600 eV with the default cores.", "doubts": ["A charged defect's binding here includes the electrostatic potential of a charged line, which depends on the distance to the other core, and in a real crystal on its screening."], "charge": {"at_the_core": -1, "in_the_perfect_crystal": -1}, "binding_energy_eV": {"r²SCAN": 0.69, "HSE06": 0.65, "dielectric-dependent r²SCAN hybrid": 0.67}, "agreement": "All find attraction. They span 0.04 eV, or 6% of their mean size.", "by_charge": {"+1": {"r²SCAN at the core": "leaves holes in a band", "r²SCAN in the perfect crystal": "leaves holes in a band"}, "0": {"r²SCAN at the core": "leaves holes in a band", "r²SCAN in the perfect crystal": "leaves holes in a band"}, "−1": {"r²SCAN at the core": "4 Te + 2 Cd at 2.99–3.50 Å, 0.0 μB", "r²SCAN in the perfect crystal": "4 Te at 2.95 Å, 0.0 μB", "binding_eV": {"r²SCAN": 0.69, "HSE06": 0.65}}}, "charge_levels": {"about": "Transitions between the charges that count, in eV above the perfect crystal's valence edge, so with no shallow, hydrogen-like ones. HSE06 has only the charges that r²SCAN makes stable in or near its gap, at the core or in the crystal. The core's are given only within the window in which the clean core stays neutral, as judged by the clean array's bands and by opening or forming a bond to trap two carriers, with like trials of one.", "r²SCAN": {"crystal's_gap": 1.17, "in_the_perfect_crystal": "none found", "window": [0.36, 1.12], "at_the_core": "none found", "binding_eV_with_the_Fermi_level_at_the_window's_ends": [0.69, 0.69]}, "HSE06": {"crystal's_gap": 1.52, "in_the_perfect_crystal": "none found", "window": [0.38, 1.46], "at_the_core": "none found", "binding_eV_with_the_Fermi_level_at_the_window's_ends": [0.65, 0.65]}}, "by_place": {"about": "r²SCAN's binding at each unlike place that it relaxed, with the charge −1 there and in the perfect crystal.", "columns": ["x from the core's middle (Å)", "y", "the clean site's volume (% over the crystal's)", "nearest atoms", "binding (eV)"], "rows": [[-0.4, 0.1, 15.4, "4 Te + 2 Cd at 2.99–3.50 Å", 0.69], [0.4, 0.1, 15.4, "4 Te + 2 Cd at 2.98–3.52 Å", 0.67], [-1.3, 3.7, -2.0, "4 Te at 2.92–2.96 Å", 0.25], [-11.4, -11.5, 0.0, "4 Te at 2.95 Å", 0.01, "between the dislocations"]]}, "structures_in_r²SCAN": {"about": "Of the main states. Atoms are given in Å from the guest, with z along the line, and at the core y normal to {111}. The crystal's nearest neighbours are 2.84 Å apart. A Löwdin charge depends on its basis, and suits only a comparison of the two places.", "clean_core": {"period_ang": 4.64, "in_9.27_ang_of_line": {"rings_of_3_4_5_or_7_atoms": {}, "atoms_without_their_four_usual_neighbours": {"Cd bonded to 3 Te": 2}}, "shortest_and_longest_bonds_ang": {"Cd–Te": [2.75, 2.91]}, "least_and_greatest_bond_angle_deg": [93, 125]}, "at_the_core": {"ang_from_the_core's_middle": 0.4, "side": "level with its middle", "clean_site's_Voronoi_volume_percent_over_the_crystal's": 15.4, "clean_site's_neighbours": {"Te": 3}, "electron's_potential_energy_at_the_clean_site_over_the_far_atoms'_eV": -0.72, "nearest_atoms": "4 Te + 2 Cd at 2.99–3.50 Å", "ang_off_its_site": 1.4, "host_atoms_that_moved_over_0.3_bonds": 0, "Lowdin_charge_e": 0.6, "moment_added_to_the_cell_muB": 0.0, "charge_correction_eV": 0.06, "atoms": ["Na 0.00 0.00 0.00", "Te 2.67 -1.20 0.62", "Te 0.43 2.60 1.44", "Te -1.83 -1.14 2.11", "Te -1.92 -1.18 -2.54", "Cd -3.40 -0.27 -0.09", "Cd 0.42 0.02 -3.47", "Cd -0.93 3.71 -0.72", "Te 0.39 2.77 -3.18", "Te -3.52 2.55 -0.63", "Cd 4.17 -0.29 -1.54", "Cd 2.55 -4.01 0.37", "Cd 3.01 3.63 1.10", "Cd -1.70 -3.96 2.25", "Te -0.19 -4.90 0.02", "Cd -1.61 -4.07 -2.32", "Cd 4.04 -0.22 2.90", "Te 2.80 -1.25 -3.98"]}, "in_the_perfect_crystal": {"nearest_atoms": "4 Te at 2.95 Å", "ang_off_its_site": 0.02, "host_atoms_that_moved_over_0.3_bonds": 0, "Lowdin_charge_e": 0.6, "moment_added_to_the_cell_muB": 0.0, "charge_correction_eV": 0.06, "atoms": ["Na 0.00 0.00 0.00", "Te -2.78 -0.99 0.00", "Te 1.41 -0.99 -2.40", "Te 0.01 2.95 0.00", "Te 1.41 -0.99 2.40", "Cd 0.05 -0.03 4.64", "Cd 0.05 -0.03 -4.64", "Cd -4.04 -0.03 2.30", "Cd -4.04 -0.03 -2.30", "Cd -1.31 3.82 2.30", "Cd -1.31 3.82 -2.30", "Cd -2.71 -3.78 0.00", "Cd 2.66 3.81 0.00", "Cd 1.38 -3.78 -2.35", "Cd 4.02 -0.03 -2.35", "Cd 4.02 -0.03 2.36", "Cd 1.38 -3.78 2.36"]}}, "run_times": ["r²SCAN relaxation of the host alone in the dipole's cell, with a search for lower electronic states, in our DFT code (576 atoms): 81 s on one H200.", "a search of a defect's sites and shapes, with the learned potential PET-MAD, 2 runs (576 atoms): 178 to 371 s each on 16 vCPUs (AMD EPYC).", "r²SCAN relaxation of the defect in the dipole's cell, with a search for lower electronic states, in our DFT code, 16 runs (576 atoms): 72 to 515 s each on one H100.", "relaxations with a learned potential, and not DFT, 6 runs (576 atoms): 3 to 15 s each on one shared H100.", "HSE06 single point of the defect in the dipole's cell, with a search for lower electronic states, in our DFT code (576 atoms): 179 s on one H100.", "HSE06 single point of the host alone in the dipole's cell, with a search for lower electronic states, in our DFT code (576 atoms): 143 s on one H200.", "r²SCAN relaxation of carriers that the clean core traps, in the dipole's cell, with a search for lower electronic states, in our DFT code, 2 runs (576 atoms): 77 to 381 s each on one H200.", "r²SCAN relaxation of carriers that the clean core traps, in the dipole's cell, with a search for lower electronic states, in our DFT code, 4 runs (576 atoms): 81 to 231 s each on one H100.", "dielectric-dependent r²SCAN hybrid single point of the defect in the dipole's cell, with a search for lower electronic states, in our DFT code (576 atoms): 250 s on one H100.", "dielectric-dependent r²SCAN hybrid single point of the host alone in the dipole's cell, with a search for lower electronic states, in our DFT code (576 atoms): 204 s on one H200.", "r²SCAN relaxation of the host alone in the perfect supercell, with a search for lower electronic states, in our DFT code (576 atoms): 61 s on one H100.", "r²SCAN relaxation of the defect in the perfect supercell, with a search for lower electronic states, in our DFT code, 4 runs (576 atoms): 68 to 145 s each on one H100.", "HSE06 single point of the defect in the perfect supercell, with a search for lower electronic states, in our DFT code (576 atoms): 180 s on one H100.", "HSE06 single point of the host alone in the perfect supercell, with a search for lower electronic states, in our DFT code (576 atoms): 135 s on one H200.", "dielectric-dependent r²SCAN hybrid single point of the defect in the perfect supercell, with a search for lower electronic states, in our DFT code (576 atoms): 248 s on one H100.", "dielectric-dependent r²SCAN hybrid single point of the host alone in the perfect supercell, with a search for lower electronic states, in our DFT code (576 atoms): 201 s on one H200."]}